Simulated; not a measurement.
{"formula": "RbNdSnBr6", "space_group": "P312", "property": "refractive index and optical absorption", "method": {"name": "r²SCAN+rVV10 by independent particles, moved to HSE06's gap, without excitons, local fields, phonons or spin–orbit coupling", "program": "our DFT code", "known_error": "We have no test with 4f electrons held in the core, and in our tests on 54 other crystals with direct gaps over 1.2 eV, it missed the refractive index measured below the gap by 3% on average."}, "notes": ["The 4f electrons of Nd are held in the core, so every transition from or to them is missing, and the real crystal can absorb light below these onsets.", "The onsets rest on HSE06's gap, which is too narrow in such halides, and leave out excitons, which lower a real edge and so take back part of that error. In our tests on five, that gap lay from 1.5 eV under the measured edge of absorption to 0.3 above it.", "Coordinates of k are in the reciprocal axes of the conventional cell.", "The remaining notes are on the crystal's structure and ground state.", "Nd is calculated as trivalent, with its 4f electrons held in the core, so their moment and levels are left out. Its PAW file is pslibrary's, regenerated with an added f projector that was set by agreement with VASP.", "The gap in r²SCAN+rVV10 is usually too narrow, but the 4f levels that are left out, above all Pr's and Tb's, can really lie inside a wide gap, and make the real one narrower still.", "With spin–orbit coupling a gap in r²SCAN+rVV10 is usually too narrow, so it needn't be nearer the real one than the gap without.", "The ground state's values with spin–orbit coupling are our DFT code's without it, plus the changes that VASP finds in r²SCAN, since our DFT code can't add it with our PAW files that hold 4f electrons in the core."], "caution": "Some of these results are doubtful; see the notes after them.", "values": {"refractive_index_at_long_wavelengths": 1.9, "electronic_permittivity": 3.63, "refractive_index_at_589_nm": 1.98, "refractive_index_at_589_nm_by_polarisation": {"across c": 2.0, "along c": 1.93}, "birefringence_at_long_wavelengths": 0.053, "birefringence_at_589_nm": 0.071, "abbe_number": 16, "onset_of_direct_absorption_at_1_per_μm_eV": 4.12, "onset_above_band_gap_eV": 0.0, "onset_of_direct_absorption_at_10_per_μm_eV": 4.19, "direct_absorption_at_589_nm_per_μm": 0, "efficiency_of_an_ideal_solar_cell_0.5_μm_thick_by_direct_absorption_percent": 0.0}, "structure": {"cell": {"a": 7.636, "c": 6.969}, "sites": [["Rb", "1a", 0, 0, 0], ["Nd", "1d", "1/3", "2/3", 0.5], ["Sn", "1f", "2/3", "1/3", 0.5], ["Br", "6l", 0.0071, 0.3774, 0.2598]], "relaxed_in": "r²SCAN+rVV10", "starting_structure": "a calculated one from the Alexandria database"}, "ground_state": {"method": "r²SCAN+rVV10", "program": "our DFT code", "energy_above_hull_meV_per_atom": 64, "magnetic_order_without_4f_moments": "none"}, "notes_on_the_results": {"notes": ["Every transition is moved up by 0.54 eV, which makes the least direct gap 4.12 eV, as in HSE06. That is also its band gap.", "The transition across r²SCAN+rVV10's least direct gap, at a point near k = (0.67, −0.33, 0.22), is allowed: its Kane energy 2|p|²/m is 2.02 eV, as a mean over polarisations (3.0 across c and 0.00 along c).", "Some polarisation reaches 1 per μm at 4.12 eV, and at 4.31 eV all of them do, a spread of 0.18 eV. By axis, it is first reached at 4.12 eV across c and 4.31 eV along c.", "Up to 11 eV, the mean ε₂, smoothed by 0.1 eV, has peaks of 6.1 at 4.4 eV, 6.0 at 6.4 eV and 4.5 at 7.8 eV.", "Spin–orbit coupling, which is left out, narrows the least direct gap by an estimated 0.17 eV, and may move the onsets by as much.", "The remaining notes are on the crystal's structure and ground state.", "The ground state's band edges weren't searched for again with spin–orbit coupling, so its gap with that may be too wide."]}, "run_times": {"this_property": ["Our DFT code, HSE06 single point with band energies (9 atoms, 3×3×3 k-mesh, bands at 4 k-points): 78 s on 16 vCPUs (Intel Xeon).", "Our DFT code, r²SCAN+rVV10 single point with independent-particle optics (9 atoms, 4×4×4 k-mesh, 103 bands, k·p interpolation between the k-points): 62 s on 4 vCPUs (Intel Xeon).", "Our DFT code, r²SCAN+rVV10 single point with independent-particle optics (9 atoms, 4×4×4 k-mesh, 1 k-point for the optics, 33 empty bands): 29 s on 4 vCPUs (Intel Xeon).", "Together these used 27 vCPU-minutes."]}}